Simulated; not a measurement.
{"formula": "NaMgIrH6", "space_group": "P-43m", "property": "spin–orbit splittings at the band edges", "method": {"name": "r²SCAN with spin–orbit coupling", "program": "dft", "known_error": "In our tests on 11 semiconductors with no atom heavier than tellurium, r²SCAN's split-off energies were typically 5% under the measured ones (in Carrier and Wei, arXiv:cond-mat/0403409), while its gaps are usually too narrow, and its spin splittings have had only one test against measurement (Sakano et al., arXiv:1205.3005)."}, "notes": ["The bands, and so the gap, were made self-consistent with spin–orbit coupling, with no atom moved.", "Coordinates of k are in the reciprocal axes of the conventional cell.", "The remaining notes are on the crystal's structure and ground state.", "The gap in r²SCAN is typically 20 to 30% too narrow, by our tests.", "With spin–orbit coupling a gap in r²SCAN is usually too narrow, so it needn't be nearer the real one than the gap without."], "structure": {"cell": {"a": 6.877}, "sites": [["Na", "1a", 0, 0, 0], ["Na", "3d", 0.5, 0, 0], ["Mg", "1b", 0.5, 0.5, 0.5], ["Mg", "3c", 0, 0.5, 0.5], ["Ir", "4e", 0.2673, 0.2673, 0.2673], ["H", "12i", 0.2594, 0.2594, 0.5063], ["H", "12i", 0.2637, 0.2637, 0.0252]], "relaxed_in": "r²SCAN", "starting_structure": "a guess, made by putting other elements into another crystal's structure, and relaxing or resizing it with learned potentials"}, "values": {"r²SCAN_gap_without_the_coupling_eV": 4.1, "r²SCAN_gap_with_the_coupling_eV": 3.91, "valence_top_at": "near k = (0.5, 0.21, 0.21)", "conduction_bottom_at": "Γ", "valence_spin_splitting_meV": 18, "conduction_split_off_energy_eV": 0.002, "conduction_spin_splitting_meV": 0}, "ground_state": {"method": "r²SCAN", "program": "dft", "energy_above_hull_meV_per_atom": 0, "magnetic_order": "none"}, "notes_on_the_results": {"notes": ["Without the coupling, the conduction edge at Γ is a threefold level. The coupling splits it by under 3.0 meV.", "Without the coupling, the valence edge isn't a threefold level that lies clear of the other bands, so it gets no split-off energy.", "Spins at the valence edge: the band's two branches lie 18 meV apart. The edge is a valley away from the k-points at which time reversal makes them meet, so it has no linear coefficient.", "Spins at the conduction edge: the band's two branches lie within 1 meV of each other. At Γ the level is fourfold, or nearly, so no one linear coefficient describes it."]}, "run_times": {"this_property": ["r²SCAN+SOC single point with band energies (36 atoms, 32 k-points, with a search for the band edges over many further k-points): 61 s on 16 vCPUs (Intel Xeon)."]}}